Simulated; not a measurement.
{"material": "amorphous Ga₀.₆Er₀.₄O₁.₀₉N₀.₂₇ on 4H-SiC", "family": "amorphous insulators on GaN and silicon carbide", "design": {"channel": "4H-SiC", "host": "Ga", "guest": "Er", "share": 0.4, "nitrogen": 0.2}, "what": "one periodic stack of amorphous Ga₀.₆Er₀.₄O₁.₀₉N₀.₂₇ and 4H-SiC(0001), with two interfaces", "formula": "Er18Ga27C120H24N15O57Si120", "method": "Quenched from the melt with the learned potential PET-MAD, and partly relaxed in r²SCAN (our DFT code) with the channel's inner planes held. The barriers use this stack's line-up, HSE06 edges for the channel, and dielectric-dependent PBE0 edges for the vibrating glass. The channel is two mirrored halves, whose backs are capped with hydrogen and face each other across a gap.", "check_against_measurements": {"summary": "Barriers for holes were compared with 18 photoemission values from three groups, mostly of simple oxides on GaN. A change of insulator within one group's values was 0.63 eV off, against 1.03 eV for predicting no change, but among the metal oxides alone it was hardly better than predicting no change. Barriers for electrons failed the same check (1.6 eV off, no better than no change), and oxynitrides, the interface's own dipole and the other properties are unchecked.", "properties": {"barrier for holes": {"bar": "missed, with an error in a change of 0.63 eV, where 0.5 was allowed and predicting no change gives 1.03", "least_change_taken_as_resolved": "0.65 eV"}}, "failed": {"barrier for electrons": "an error in a change of 1.63 eV, against a bar of 0.50 and 1.60 for predicting no change"}}, "known_limit": "Against 12 measured cases on GaN and SiC, ten of this method's conduction edges were within about 0.8 eV, as often high as low. MgO's was about 3 eV too low, and that of an oxide of Al and Ti 1.5 eV too high. So a change in the barrier for electrons between insulators was no better than predicting none. Where our DFT code holds a lanthanide's 4f shell in the core, it uses pslibrary's PAW files with an added f projector. That projector was set by agreement with VASP, so a repeat in VASP isn't wholly independent.", "caveats": ["The learned potential treated Er as Y. DFT has Er with its 4f shell in the core, so the edges leave out any 4f levels.", "By our own rule, a cell is partly crystallised if its cations' strongest Bragg peak is over half a perfect crystal's. Glassy ones have 0.15 to 0.4 of it, and some lie between.", "The hybrid's gaps of these glasses can miss those of real films by about 2 eV either way. Silica's is 9.9 eV against a measured 8.9 (Afanas'ev and Stesmans, 2000), and MgO's barriers on GaN are 2.3 eV for holes and 0.1 for electrons, against a measured 1.2 and 2.8 (Supardan and colleagues, 2019)."], "quench_ps": 13.8, "partly_crystallised": false, "strongest_bragg_peak_of_the_cations": 0.2, "barriers_ev": {"electrons": -0.679, "holes": 1.811}, "r2scan_gap_at_one_k_point_ev": 0.043, "largest_force_left_ev_angstrom": 0.141, "structure_from_learned_potential": {"lattice_angstrom": [[9.228, 5.328, 0.0], [-9.228, 5.328, 0.0], [0.0, 0.0, 45.928]], "sites_fractional": [["Si", 0.004, 0.5057, 0.5983], ["Si", 0.174, 0.8377, 0.5984], ["Si", 0.0018, 0.0006, 0.5979], ["Si", 0.1684, 0.3361, 0.5973], ["Si", 0.3355, 0.6657, 0.5971], ["Si", 0.334, 0.1698, 0.597], ["Si", 0.5031, 0.501, 0.5964], ["Si", 0.666, 0.8313, 0.595], ["Si", 0.5033, 0.0013, 0.5957], ["Si", 0.6699, 0.3335, 0.5965], ["Si", 0.8306, 0.6676, 0.5993], ["Si", 0.833, 0.1655, 0.5979], ["C", 0.1694, 0.6693, 0.5834], ["C", 0.3362, 0.0035, 0.5834], ["C", 0.1671, 0.1677, 0.583], ["C", 0.3355, 0.4996, 0.5828], ["C", 0.5004, 0.8337, 0.5822], ["C", 0.5018, 0.3331, 0.5831], ["C", 0.6683, 0.6664, 0.5824], ["C", 0.8351, 0.0006, 0.5834], ["C", 0.6693, 0.1673, 0.5825], ["C", 0.8356, 0.503, 0.584], ["C", 0.002, 0.8329, 0.5847], ["C", 0.0, 0.3354, 0.5842], ["Si", 0.1667, 0.667, 0.5425], ["Si", 0.3333, 0.0004, 0.5422], ["Si", 0.1666, 0.1668, 0.5422], ["Si", 0.3335, 0.4998, 0.5421], ["Si", 0.4997, 0.8331, 0.5417], ["Si", 0.5001, 0.3331, 0.542], ["Si", 0.6673, 0.6664, 0.5418], ["Si", 0.834, 0.0005, 0.5422], ["Si", 0.6674, 0.1669, 0.5418], ["Si", 0.8341, 0.5011, 0.5426], ["Si", 0.0001, 0.8328, 0.543], ["Si", 0.9998, 0.3339, 0.5427], ["C", 0.1667, 0.5, 0.5283], ["C", 0.3333, 0.8333, 0.5283], ["C", 0.1667, 1.0, 0.5283], ["C", 0.3333, 0.3333, 0.5283], ["C", 0.5, 0.6667, 0.5283], ["C", 0.5, 0.1667, 0.5283], ["C", 0.6667, 0.5, 0.5283], ["C", 0.8333, 0.8333, 0.5283], ["C", 0.6667, 1.0, 0.5283], ["C", 0.8333, 0.3333, 0.5283], ["C", 0.0, 0.6667, 0.5283], ["C", 0.0, 0.1667, 0.5283], ["Si", 0.1667, 0.5, 0.487], ["Si", 0.3333, 0.8333, 0.487], ["Si", 0.1667, 1.0, 0.487], ["Si", 0.3333, 0.3333, 0.487], ["Si", 0.5, 0.6667, 0.487], ["Si", 0.5, 0.1667, 0.487], ["Si", 0.6667, 0.5, 0.487], ["Si", 0.8333, 0.8333, 0.487], ["Si", 0.6667, 1.0, 0.487], ["Si", 0.8333, 0.3333, 0.487], ["Si", 0.0, 0.6667, 0.487], ["Si", 0.0, 0.1667, 0.487], ["C", 0.1667, 0.6667, 0.4733], ["C", 0.3333, 0.0, 0.4733], ["C", 0.1667, 0.1667, 0.4733], ["C", 0.3333, 0.5, 0.4733], ["C", 0.5, 0.8333, 0.4733], ["C", 0.5, 0.3333, 0.4733], ["C", 0.6667, 0.6667, 0.4733], ["C", 0.8333, 0.0, 0.4733], ["C", 0.6667, 0.1667, 0.4733], ["C", 0.8333, 0.5, 0.4733], ["C", 0.0, 0.8333, 0.4733], ["C", 0.0, 0.3333, 0.4733], ["Si", 0.1667, 0.6667, 0.4322], ["Si", 0.3333, 0.0, 0.4322], ["Si", 0.1667, 0.1667, 0.4322], ["Si", 0.3333, 0.5, 0.4322], ["Si", 0.5, 0.8333, 0.4322], ["Si", 0.5, 0.3333, 0.4322], ["Si", 0.6667, 0.6667, 0.4322], ["Si", 0.8333, 0.0, 0.4322], ["Si", 0.6667, 0.1667, 0.4322], ["Si", 0.8333, 0.5, 0.4322], ["Si", 0.0, 0.8333, 0.4322], ["Si", 0.0, 0.3333, 0.4322], ["C", 1.0, 0.5, 0.4186], ["C", 0.1667, 0.8333, 0.4186], ["C", 0.0, 0.0, 0.4186], ["C", 0.1667, 0.3333, 0.4186], ["C", 0.3333, 0.6667, 0.4186], ["C", 0.3333, 0.1667, 0.4186], ["C", 0.5, 0.5, 0.4186], ["C", 0.6667, 0.8333, 0.4186], ["C", 0.5, 1.0, 0.4186], ["C", 0.6667, 0.3333, 0.4186], ["C", 0.8333, 0.6667, 0.4186], ["C", 0.8333, 0.1667, 0.4186], ["Si", 1.0, 0.5, 0.3774], ["Si", 0.1667, 0.8333, 0.3774], ["Si", 0.0, 0.0, 0.3774], ["Si", 0.1667, 0.3333, 0.3774], ["Si", 0.3333, 0.6667, 0.3774], ["Si", 0.3333, 0.1667, 0.3774], ["Si", 0.5, 0.5, 0.3774], ["Si", 0.6667, 0.8333, 0.3774], ["Si", 0.5, 1.0, 0.3774], ["Si", 0.6667, 0.3333, 0.3774], ["Si", 0.8333, 0.6667, 0.3774], ["Si", 0.8333, 0.1667, 0.3774], ["C", 0.1667, 0.6667, 0.3637], ["C", 0.3333, 0.0, 0.3637], ["C", 0.1667, 0.1667, 0.3637], ["C", 0.3333, 0.5, 0.3637], ["C", 0.5, 0.8333, 0.3637], ["C", 0.5, 0.3333, 0.3637], ["C", 0.6667, 0.6667, 0.3637], ["C", 0.8333, 0.0, 0.3637], ["C", 0.6667, 0.1667, 0.3637], ["C", 0.8333, 0.5, 0.3637], ["C", 0.0, 0.8333, 0.3637], ["C", 0.0, 0.3333, 0.3637], ["H", 0.1667, 0.6667, 0.3404], ["H", 0.3333, 0.0, 0.3404], ["H", 0.1667, 0.1667, 0.3404], ["H", 0.3333, 0.5, 0.3404], ["H", 0.5, 0.8333, 0.3404], ["H", 0.5, 0.3333, 0.3404], ["H", 0.6667, 0.6667, 0.3404], ["H", 0.8333, 0.0, 0.3404], ["H", 0.6667, 0.1667, 0.3404], ["H", 0.8333, 0.5, 0.3404], ["H", 0.0, 0.8333, 0.3404], ["H", 0.0, 0.3333, 0.3404], ["Si", 0.9969, 0.5023, 0.999], ["Si", 0.1647, 0.836, 0.0009], ["Si", 0.9986, 0.0008, 0.9998], ["Si", 0.1646, 0.3349, 0.9996], ["Si", 0.3288, 0.6697, 0.9973], ["Si", 0.3314, 0.1735, 0.9985], ["Si", 0.5028, 0.5048, 0.0013], ["Si", 0.6677, 0.8373, 0.9992], ["Si", 0.4993, 0.0033, 1.0], ["Si", 0.6653, 0.336, 0.9979], ["Si", 0.8323, 0.6683, 0.0024], ["Si", 0.8275, 0.1691, 0.9997], ["C", 0.1646, 0.669, 0.0134], ["C", 0.3317, 0.0043, 0.013], ["C", 0.1646, 0.1686, 0.0136], ["C", 0.3324, 0.5032, 0.0127], ["C", 0.4982, 0.8349, 0.0127], ["C", 0.4991, 0.3358, 0.0135], ["C", 0.6669, 0.6712, 0.0148], ["C", 0.8332, 0.0037, 0.0134], ["C", 0.6635, 0.1697, 0.0137], ["C", 0.8311, 0.5001, 0.014], ["C", 0.9997, 0.836, 0.0143], ["C", 0.998, 0.3353, 0.013], ["Si", 0.1666, 0.667, 0.0544], ["Si", 0.3332, 0.001, 0.0545], ["Si", 0.1665, 0.1671, 0.0545], ["Si", 0.333, 0.5007, 0.0542], ["Si", 0.4995, 0.8333, 0.0541], ["Si", 0.4999, 0.3334, 0.0544], ["Si", 0.6664, 0.6674, 0.0552], ["Si", 0.8333, 0.0007, 0.0545], ["Si", 0.6661, 0.1674, 0.0546], ["Si", 0.8327, 0.4993, 0.0547], ["Si", 0.0002, 0.8339, 0.0552], ["Si", 0.9996, 0.3336, 0.0543], ["C", 0.1667, 0.5, 0.0684], ["C", 0.3333, 0.8333, 0.0684], ["C", 0.1667, 1.0, 0.0684], ["C", 0.3333, 0.3333, 0.0684], ["C", 0.5, 0.6667, 0.0684], ["C", 0.5, 0.1667, 0.0684], ["C", 0.6667, 0.5, 0.0684], ["C", 0.8333, 0.8333, 0.0684], ["C", 0.6667, 1.0, 0.0684], ["C", 0.8333, 0.3333, 0.0684], ["C", 0.0, 0.6667, 0.0684], ["C", 0.0, 0.1667, 0.0684], ["Si", 0.1667, 0.5, 0.1096], ["Si", 0.3333, 0.8333, 0.1096], ["Si", 0.1667, 1.0, 0.1096], ["Si", 0.3333, 0.3333, 0.1096], ["Si", 0.5, 0.6667, 0.1096], ["Si", 0.5, 0.1667, 0.1096], ["Si", 0.6667, 0.5, 0.1096], ["Si", 0.8333, 0.8333, 0.1096], ["Si", 0.6667, 1.0, 0.1096], ["Si", 0.8333, 0.3333, 0.1096], ["Si", 0.0, 0.6667, 0.1096], ["Si", 0.0, 0.1667, 0.1096], ["C", 0.1667, 0.6667, 0.1234], ["C", 0.3333, 0.0, 0.1234], ["C", 0.1667, 0.1667, 0.1234], ["C", 0.3333, 0.5, 0.1234], ["C", 0.5, 0.8333, 0.1234], ["C", 0.5, 0.3333, 0.1234], ["C", 0.6667, 0.6667, 0.1234], ["C", 0.8333, 0.0, 0.1234], ["C", 0.6667, 0.1667, 0.1234], ["C", 0.8333, 0.5, 0.1234], ["C", 0.0, 0.8333, 0.1234], ["C", 0.0, 0.3333, 0.1234], ["Si", 0.1667, 0.6667, 0.1645], ["Si", 0.3333, 0.0, 0.1645], ["Si", 0.1667, 0.1667, 0.1645], ["Si", 0.3333, 0.5, 0.1645], ["Si", 0.5, 0.8333, 0.1645], ["Si", 0.5, 0.3333, 0.1645], ["Si", 0.6667, 0.6667, 0.1645], ["Si", 0.8333, 0.0, 0.1645], ["Si", 0.6667, 0.1667, 0.1645], ["Si", 0.8333, 0.5, 0.1645], ["Si", 0.0, 0.8333, 0.1645], ["Si", 0.0, 0.3333, 0.1645], ["C", 1.0, 0.5, 0.1781], ["C", 0.1667, 0.8333, 0.1781], ["C", 0.0, 0.0, 0.1781], ["C", 0.1667, 0.3333, 0.1781], ["C", 0.3333, 0.6667, 0.1781], ["C", 0.3333, 0.1667, 0.1781], ["C", 0.5, 0.5, 0.1781], ["C", 0.6667, 0.8333, 0.1781], ["C", 0.5, 1.0, 0.1781], ["C", 0.6667, 0.3333, 0.1781], ["C", 0.8333, 0.6667, 0.1781], ["C", 0.8333, 0.1667, 0.1781], ["Si", 1.0, 0.5, 0.2193], ["Si", 0.1667, 0.8333, 0.2193], ["Si", 0.0, 0.0, 0.2193], ["Si", 0.1667, 0.3333, 0.2193], ["Si", 0.3333, 0.6667, 0.2193], ["Si", 0.3333, 0.1667, 0.2193], ["Si", 0.5, 0.5, 0.2193], ["Si", 0.6667, 0.8333, 0.2193], ["Si", 0.5, 1.0, 0.2193], ["Si", 0.6667, 0.3333, 0.2193], ["Si", 0.8333, 0.6667, 0.2193], ["Si", 0.8333, 0.1667, 0.2193], ["C", 0.1667, 0.6667, 0.233], ["C", 0.3333, 0.0, 0.233], ["C", 0.1667, 0.1667, 0.233], ["C", 0.3333, 0.5, 0.233], ["C", 0.5, 0.8333, 0.233], ["C", 0.5, 0.3333, 0.233], ["C", 0.6667, 0.6667, 0.233], ["C", 0.8333, 0.0, 0.233], ["C", 0.6667, 0.1667, 0.233], ["C", 0.8333, 0.5, 0.233], ["C", 0.0, 0.8333, 0.233], ["C", 0.0, 0.3333, 0.233], ["H", 0.1667, 0.6667, 0.2563], ["H", 0.3333, 0.0, 0.2563], ["H", 0.1667, 0.1667, 0.2563], ["H", 0.3333, 0.5, 0.2563], ["H", 0.5, 0.8333, 0.2563], ["H", 0.5, 0.3333, 0.2563], ["H", 0.6667, 0.6667, 0.2563], ["H", 0.8333, 0.0, 0.2563], ["H", 0.6667, 0.1667, 0.2563], ["H", 0.8333, 0.5, 0.2563], ["H", 0.0, 0.8333, 0.2563], ["H", 0.0, 0.3333, 0.2563], ["N", 0.1845, 0.8437, 0.6362], ["Ga", 0.0016, 0.7467, 0.6529], ["N", 0.3483, 0.2702, 0.8548], ["O", 0.8819, 0.3758, 0.7474], ["O", 0.0156, 0.2108, 0.7421], ["O", 0.6709, 0.8358, 0.964], ["O", 0.8133, 0.1208, 0.7985], ["O", 0.6742, 0.3291, 0.6319], ["N", 0.1673, 0.2018, 0.6909], ["O", 0.644, 0.3156, 0.8879], ["O", 0.3184, 0.071, 0.7815], ["N", 0.5527, 0.1701, 0.8246], ["O", 0.3529, 0.3325, 0.7387], ["Er", 0.8896, 0.8519, 0.8587], ["Ga", 0.1527, 0.6482, 0.9426], ["Ga", 0.9453, 0.7268, 0.8032], ["O", 0.7668, 0.6152, 0.9127], ["O", 0.6592, 0.8204, 0.6302], ["Ga", 0.0033, 0.22, 0.701], ["O", 0.0079, 0.5151, 0.6343], ["O", 0.1603, 0.3231, 0.9638], ["Ga", 0.299, 0.3092, 0.9392], ["O", 0.3251, 0.7991, 0.8582], ["O", 0.508, 0.0011, 0.6313], ["Ga", 0.5199, 0.4735, 0.7566], ["Ga", 0.236, 0.858, 0.8874], ["Er", 0.5256, 0.3302, 0.6641], ["Ga", 0.9588, 0.2523, 0.8743], ["Ga", 0.3285, 0.0102, 0.9477], ["N", 0.8101, 0.1606, 0.9025], ["O", 0.9854, 0.4254, 0.8625], ["Er", 0.7678, 0.1291, 0.7493], ["Er", 0.2135, 0.0382, 0.8226], ["O", 0.5001, 0.4983, 0.6866], ["Er", 0.1117, 0.469, 0.7496], ["O", 0.7114, 0.3747, 0.6924], ["O", 0.4495, 0.6031, 0.7668], ["Ga", 0.1601, 0.1725, 0.6505], ["O", 0.0362, 0.4028, 0.6907], ["Er", 0.8466, 0.337, 0.6636], ["N", 0.8214, 0.6722, 0.6373], ["Ga", 0.5192, 0.2548, 0.8573], ["O", 0.8128, 0.1678, 0.9644], ["Er", 0.959, 0.8112, 0.9315], ["O", 0.9943, 0.99, 0.9641], ["N", 0.5912, 0.2154, 0.7492], ["Ga", 0.469, 0.0718, 0.7212], ["Er", 0.3207, 0.8687, 0.7716], ["N", 0.3242, 0.1724, 0.9608], ["Ga", 0.734, 0.4039, 0.7325], ["O", 0.2925, 0.5484, 0.7122], ["Ga", 0.516, 0.2231, 0.7865], ["Ga", 0.3197, 0.3926, 0.7025], ["O", 0.5537, 0.79, 0.8941], ["Ga", 0.8237, 0.7364, 0.7581], ["O", 0.1642, 0.842, 0.9639], ["O", 0.3353, 0.6571, 0.6316], ["O", 0.4334, 0.4645, 0.915], ["O", 0.4538, 0.104, 0.6822], ["Er", 0.1446, 0.6082, 0.8354], ["O", 0.999, 0.5104, 0.9638], ["O", 0.7217, 0.8418, 0.7619], ["O", 0.5396, 0.6738, 0.8255], ["Ga", 0.9725, 0.1142, 0.8125], ["Er", 0.338, 0.4389, 0.8124], ["O", 0.1813, 0.5104, 0.7981], ["Er", 0.1693, 0.1153, 0.7478], ["O", 0.3298, 0.1789, 0.6332], ["O", 0.5177, 0.5131, 0.9654], ["O", 0.1504, 0.7978, 0.8084], ["O", 0.8181, 0.1558, 0.6335], ["Er", 0.6551, 0.9651, 0.6631], ["N", 0.16, 0.2593, 0.9052], ["Ga", 0.101, 0.7964, 0.7225], ["O", 0.5204, 0.5031, 0.6317], ["Er", 0.6392, 0.1762, 0.9291], ["O", 0.5223, 0.9361, 0.7365], ["O", 0.9935, 0.8706, 0.739], ["N", 0.124, 0.9408, 0.8719], ["O", 0.9707, 0.925, 0.8145], ["Ga", 0.4746, 0.7513, 0.856], ["Er", 0.5038, 0.6823, 0.9362], ["Ga", 0.7213, 0.9696, 0.8894], ["O", 0.152, 0.6903, 0.7466], ["O", 0.9024, 0.6536, 0.8446], ["Er", 0.9611, 0.1419, 0.9366], ["O", 0.056, 0.7038, 0.6878], ["Er", 0.2062, 0.6082, 0.6696], ["O", 0.4928, 0.0119, 0.9642], ["Ga", 0.6397, 0.0541, 0.821], ["O", 0.1674, 0.3319, 0.6327], ["N", 0.7025, 0.5589, 0.741], ["Ga", 0.1556, 0.1287, 0.8769], ["Ga", 0.5768, 0.7661, 0.7897], ["O", 0.665, 0.9443, 0.8499], ["O", 0.8306, 0.6696, 0.967], ["O", 0.412, 0.8267, 0.6812], ["Ga", 0.3565, 0.9401, 0.6583], ["O", 0.8018, 0.1266, 0.6968], ["N", 0.3195, 0.6703, 0.9601], ["Ga", 0.652, 0.6676, 0.6549], ["O", 0.3868, 0.0041, 0.9106], ["O", 0.6717, 0.7914, 0.6854], ["Er", 0.8623, 0.5181, 0.8834], ["O", 0.0117, 0.0102, 0.6335], ["Ga", 0.6798, 0.5074, 0.946], ["Er", 0.5143, 0.7346, 0.7194], ["O", 0.3108, 0.536, 0.8573], ["N", 0.086, 0.6968, 0.909], ["O", 0.2707, 0.9742, 0.7293], ["N", 0.6675, 0.3424, 0.9608], ["O", 0.8669, 0.9269, 0.904], ["N", 0.9985, 0.1276, 0.8531], ["Ga", 0.3265, 0.4049, 0.8813], ["O", 0.5089, 0.8932, 0.7979], ["O", 0.1566, 0.1984, 0.796], ["O", 0.4952, 0.3841, 0.7929]]}, "structure_after_r2scan": {"lattice_angstrom": [[9.228, 5.328, 0.0], [-9.228, 5.328, 0.0], [0.0, 0.0, 45.928]], "sites_fractional": [["Si", 0.0032, 0.5043, 0.5981], ["Si", 0.174, 0.8378, 0.5984], ["Si", 0.0016, 0.0006, 0.5977], ["Si", 0.1693, 0.3353, 0.598], ["Si", 0.3353, 0.6647, 0.597], ["Si", 0.3351, 0.1694, 0.5973], ["Si", 0.5037, 0.5005, 0.5975], ["Si", 0.6672, 0.8318, 0.5946], ["Si", 0.5029, 0.9991, 0.596], ["Si", 0.6699, 0.3326, 0.5968], ["Si", 0.8329, 0.6672, 0.5986], ["Si", 0.8313, 0.1625, 0.5981], ["C", 0.1686, 0.668, 0.5835], ["C", 0.3368, 0.003, 0.5837], ["C", 0.1678, 0.1674, 0.5833], ["C", 0.3357, 0.4983, 0.5833], ["C", 0.5002, 0.8322, 0.5823], ["C", 0.5023, 0.3333, 0.5836], ["C", 0.668, 0.6653, 0.5827], ["C", 0.8351, 0.9999, 0.5831], ["C", 0.6683, 0.1658, 0.5829], ["C", 0.8355, 0.5014, 0.5839], ["C", 0.0024, 0.833, 0.5844], ["C", 0.9998, 0.3337, 0.585], ["Si", 0.1668, 0.667, 0.5424], ["Si", 0.3338, 0.0006, 0.5423], ["Si", 0.1671, 0.1671, 0.5423], ["Si", 0.334, 0.4996, 0.5423], ["Si", 0.4998, 0.833, 0.5417], ["Si", 0.5003, 0.3334, 0.5423], ["Si", 0.6672, 0.6661, 0.5419], ["Si", 0.8342, 0.0006, 0.5421], ["Si", 0.6673, 0.1666, 0.542], ["Si", 0.8342, 0.5008, 0.5425], ["Si", 0.0006, 0.8331, 0.5428], ["Si", 0.9999, 0.3336, 0.5429], ["C", 0.1667, 0.5, 0.5283], ["C", 0.3333, 0.8333, 0.5283], ["C", 0.1667, 1.0, 0.5283], ["C", 0.3333, 0.3333, 0.5283], ["C", 0.5, 0.6667, 0.5283], ["C", 0.5, 0.1667, 0.5283], ["C", 0.6667, 0.5, 0.5283], ["C", 0.8333, 0.8333, 0.5283], ["C", 0.6667, 1.0, 0.5283], ["C", 0.8333, 0.3333, 0.5283], ["C", 0.0, 0.6667, 0.5283], ["C", 0.0, 0.1667, 0.5283], ["Si", 0.1667, 0.5, 0.487], ["Si", 0.3333, 0.8333, 0.487], ["Si", 0.1667, 1.0, 0.487], ["Si", 0.3333, 0.3333, 0.487], ["Si", 0.5, 0.6667, 0.487], ["Si", 0.5, 0.1667, 0.487], ["Si", 0.6667, 0.5, 0.487], ["Si", 0.8333, 0.8333, 0.487], ["Si", 0.6667, 1.0, 0.487], ["Si", 0.8333, 0.3333, 0.487], ["Si", 0.0, 0.6667, 0.487], ["Si", 0.0, 0.1667, 0.487], ["C", 0.1667, 0.6667, 0.4733], ["C", 0.3333, 0.0, 0.4733], ["C", 0.1667, 0.1667, 0.4733], ["C", 0.3333, 0.5, 0.4733], ["C", 0.5, 0.8333, 0.4733], ["C", 0.5, 0.3333, 0.4733], ["C", 0.6667, 0.6667, 0.4733], ["C", 0.8333, 0.0, 0.4733], ["C", 0.6667, 0.1667, 0.4733], ["C", 0.8333, 0.5, 0.4733], ["C", 0.0, 0.8333, 0.4733], ["C", 0.0, 0.3333, 0.4733], ["Si", 0.1667, 0.6667, 0.4322], ["Si", 0.3333, 0.0, 0.4322], ["Si", 0.1667, 0.1667, 0.4322], ["Si", 0.3333, 0.5, 0.4322], ["Si", 0.5, 0.8333, 0.4322], ["Si", 0.5, 0.3333, 0.4322], ["Si", 0.6667, 0.6667, 0.4322], ["Si", 0.8333, 0.0, 0.4322], ["Si", 0.6667, 0.1667, 0.4322], ["Si", 0.8333, 0.5, 0.4322], ["Si", 0.0, 0.8333, 0.4322], ["Si", 0.0, 0.3333, 0.4322], ["C", 1.0, 0.5, 0.4186], ["C", 0.1667, 0.8333, 0.4186], ["C", 0.0, 0.0, 0.4186], ["C", 0.1667, 0.3333, 0.4186], ["C", 0.3333, 0.6667, 0.4186], ["C", 0.3333, 0.1667, 0.4186], ["C", 0.5, 0.5, 0.4186], ["C", 0.6667, 0.8333, 0.4186], ["C", 0.5, 1.0, 0.4186], ["C", 0.6667, 0.3333, 0.4186], ["C", 0.8333, 0.6667, 0.4186], ["C", 0.8333, 0.1667, 0.4186], ["Si", 1.0, 0.5, 0.3774], ["Si", 0.1667, 0.8333, 0.3774], ["Si", 0.0, 0.0, 0.3774], ["Si", 0.1667, 0.3333, 0.3774], ["Si", 0.3333, 0.6667, 0.3774], ["Si", 0.3333, 0.1667, 0.3774], ["Si", 0.5, 0.5, 0.3774], ["Si", 0.6667, 0.8333, 0.3774], ["Si", 0.5, 1.0, 0.3774], ["Si", 0.6667, 0.3333, 0.3774], ["Si", 0.8333, 0.6667, 0.3774], ["Si", 0.8333, 0.1667, 0.3774], ["C", 0.1667, 0.6667, 0.3637], ["C", 0.3333, 0.0, 0.3637], ["C", 0.1667, 0.1667, 0.3637], ["C", 0.3333, 0.5, 0.3637], ["C", 0.5, 0.8333, 0.3637], ["C", 0.5, 0.3333, 0.3637], ["C", 0.6667, 0.6667, 0.3637], ["C", 0.8333, 0.0, 0.3637], ["C", 0.6667, 0.1667, 0.3637], ["C", 0.8333, 0.5, 0.3637], ["C", 0.0, 0.8333, 0.3637], ["C", 0.0, 0.3333, 0.3637], ["H", 0.1667, 0.6667, 0.3404], ["H", 0.3333, 0.0, 0.3404], ["H", 0.1667, 0.1667, 0.3404], ["H", 0.3333, 0.5, 0.3404], ["H", 0.5, 0.8333, 0.3404], ["H", 0.5, 0.3333, 0.3404], ["H", 0.6667, 0.6667, 0.3404], ["H", 0.8333, 0.0, 0.3404], ["H", 0.6667, 0.1667, 0.3404], ["H", 0.8333, 0.5, 0.3404], ["H", 0.0, 0.8333, 0.3404], ["H", 0.0, 0.3333, 0.3404], ["Si", 0.9963, 0.5, 0.9991], ["Si", 0.1639, 0.8327, 0.0007], ["Si", 0.9972, 0.996, 0.9997], ["Si", 0.1627, 0.3309, 0.9993], ["Si", 0.3286, 0.6664, 0.9973], ["Si", 0.3308, 0.1696, 0.9983], ["Si", 0.5023, 0.502, 0.0011], ["Si", 0.6662, 0.834, 0.9988], ["Si", 0.499, 0.0001, 0.9999], ["Si", 0.6651, 0.3322, 0.998], ["Si", 0.8307, 0.6651, 0.0024], ["Si", 0.8276, 0.1663, 0.9995], ["C", 0.1643, 0.6665, 0.0132], ["C", 0.3314, 0.0013, 0.0127], ["C", 0.1636, 0.1652, 0.0131], ["C", 0.3313, 0.4995, 0.0122], ["C", 0.4976, 0.8323, 0.0125], ["C", 0.4983, 0.333, 0.0132], ["C", 0.6658, 0.6686, 0.0146], ["C", 0.8324, 0.0006, 0.0129], ["C", 0.6635, 0.1665, 0.0135], ["C", 0.8304, 0.4976, 0.0139], ["C", 0.9987, 0.8324, 0.0141], ["C", 0.9973, 0.333, 0.0127], ["Si", 0.1665, 0.6666, 0.0544], ["Si", 0.3331, 0.0005, 0.0544], ["Si", 0.1663, 0.1665, 0.0544], ["Si", 0.3329, 0.5001, 0.0541], ["Si", 0.4995, 0.8329, 0.0541], ["Si", 0.4999, 0.3329, 0.0544], ["Si", 0.6663, 0.6672, 0.0551], ["Si", 0.8331, 0.0002, 0.0543], ["Si", 0.6662, 0.1669, 0.0545], ["Si", 0.8325, 0.4988, 0.0548], ["Si", 1.0, 0.8333, 0.0551], ["Si", 0.9996, 0.3332, 0.0542], ["C", 0.1667, 0.5, 0.0684], ["C", 0.3333, 0.8333, 0.0684], ["C", 0.1667, 1.0, 0.0684], ["C", 0.3333, 0.3333, 0.0684], ["C", 0.5, 0.6667, 0.0684], ["C", 0.5, 0.1667, 0.0684], ["C", 0.6667, 0.5, 0.0684], ["C", 0.8333, 0.8333, 0.0684], ["C", 0.6667, 1.0, 0.0684], ["C", 0.8333, 0.3333, 0.0684], ["C", 0.0, 0.6667, 0.0684], ["C", 0.0, 0.1667, 0.0684], ["Si", 0.1667, 0.5, 0.1096], ["Si", 0.3333, 0.8333, 0.1096], ["Si", 0.1667, 1.0, 0.1096], ["Si", 0.3333, 0.3333, 0.1096], ["Si", 0.5, 0.6667, 0.1096], ["Si", 0.5, 0.1667, 0.1096], ["Si", 0.6667, 0.5, 0.1096], ["Si", 0.8333, 0.8333, 0.1096], ["Si", 0.6667, 1.0, 0.1096], ["Si", 0.8333, 0.3333, 0.1096], ["Si", 0.0, 0.6667, 0.1096], ["Si", 0.0, 0.1667, 0.1096], ["C", 0.1667, 0.6667, 0.1234], ["C", 0.3333, 0.0, 0.1234], ["C", 0.1667, 0.1667, 0.1234], ["C", 0.3333, 0.5, 0.1234], ["C", 0.5, 0.8333, 0.1234], ["C", 0.5, 0.3333, 0.1234], ["C", 0.6667, 0.6667, 0.1234], ["C", 0.8333, 0.0, 0.1234], ["C", 0.6667, 0.1667, 0.1234], ["C", 0.8333, 0.5, 0.1234], ["C", 0.0, 0.8333, 0.1234], ["C", 0.0, 0.3333, 0.1234], ["Si", 0.1667, 0.6667, 0.1645], ["Si", 0.3333, 0.0, 0.1645], ["Si", 0.1667, 0.1667, 0.1645], ["Si", 0.3333, 0.5, 0.1645], ["Si", 0.5, 0.8333, 0.1645], ["Si", 0.5, 0.3333, 0.1645], ["Si", 0.6667, 0.6667, 0.1645], ["Si", 0.8333, 0.0, 0.1645], ["Si", 0.6667, 0.1667, 0.1645], ["Si", 0.8333, 0.5, 0.1645], ["Si", 0.0, 0.8333, 0.1645], ["Si", 0.0, 0.3333, 0.1645], ["C", 1.0, 0.5, 0.1781], ["C", 0.1667, 0.8333, 0.1781], ["C", 0.0, 0.0, 0.1781], ["C", 0.1667, 0.3333, 0.1781], ["C", 0.3333, 0.6667, 0.1781], ["C", 0.3333, 0.1667, 0.1781], ["C", 0.5, 0.5, 0.1781], ["C", 0.6667, 0.8333, 0.1781], ["C", 0.5, 1.0, 0.1781], ["C", 0.6667, 0.3333, 0.1781], ["C", 0.8333, 0.6667, 0.1781], ["C", 0.8333, 0.1667, 0.1781], ["Si", 1.0, 0.5, 0.2193], ["Si", 0.1667, 0.8333, 0.2193], ["Si", 0.0, 0.0, 0.2193], ["Si", 0.1667, 0.3333, 0.2193], ["Si", 0.3333, 0.6667, 0.2193], ["Si", 0.3333, 0.1667, 0.2193], ["Si", 0.5, 0.5, 0.2193], ["Si", 0.6667, 0.8333, 0.2193], ["Si", 0.5, 1.0, 0.2193], ["Si", 0.6667, 0.3333, 0.2193], ["Si", 0.8333, 0.6667, 0.2193], ["Si", 0.8333, 0.1667, 0.2193], ["C", 0.1667, 0.6667, 0.233], ["C", 0.3333, 0.0, 0.233], ["C", 0.1667, 0.1667, 0.233], ["C", 0.3333, 0.5, 0.233], ["C", 0.5, 0.8333, 0.233], ["C", 0.5, 0.3333, 0.233], ["C", 0.6667, 0.6667, 0.233], ["C", 0.8333, 0.0, 0.233], ["C", 0.6667, 0.1667, 0.233], ["C", 0.8333, 0.5, 0.233], ["C", 0.0, 0.8333, 0.233], ["C", 0.0, 0.3333, 0.233], ["H", 0.1667, 0.6667, 0.2563], ["H", 0.3333, 0.0, 0.2563], ["H", 0.1667, 0.1667, 0.2563], ["H", 0.3333, 0.5, 0.2563], ["H", 0.5, 0.8333, 0.2563], ["H", 0.5, 0.3333, 0.2563], ["H", 0.6667, 0.6667, 0.2563], ["H", 0.8333, 0.0, 0.2563], ["H", 0.6667, 0.1667, 0.2563], ["H", 0.8333, 0.5, 0.2563], ["H", 0.0, 0.8333, 0.2563], ["H", 0.0, 0.3333, 0.2563], ["N", 0.1818, 0.8419, 0.6362], ["Ga", 0.0023, 0.7128, 0.6518], ["N", 0.3477, 0.2561, 0.8541], ["O", 0.8852, 0.3566, 0.7474], ["O", 0.0097, 0.188, 0.7419], ["O", 0.6658, 0.8288, 0.9634], ["O", 0.809, 0.1035, 0.798], ["O", 0.6751, 0.3277, 0.6322], ["N", 0.1597, 0.1806, 0.6913], ["O", 0.647, 0.3016, 0.888], ["O", 0.3161, 0.0512, 0.7813], ["N", 0.549, 0.1536, 0.8245], ["O", 0.3379, 0.3149, 0.7419], ["Er", 0.8988, 0.8382, 0.8604], ["Ga", 0.1531, 0.6446, 0.943], ["Ga", 0.9474, 0.7069, 0.8064], ["O", 0.7718, 0.6008, 0.9124], ["O", 0.6646, 0.8237, 0.63], ["Ga", 0.994, 0.1976, 0.7007], ["O", 0.0037, 0.5149, 0.6349], ["O", 0.1536, 0.3138, 0.963], ["Ga", 0.2929, 0.3008, 0.9392], ["O", 0.3209, 0.7745, 0.8579], ["O", 0.5062, 0.9919, 0.6318], ["Ga", 0.5152, 0.4589, 0.7559], ["Ga", 0.2367, 0.8431, 0.8868], ["Er", 0.5254, 0.3204, 0.6646], ["Ga", 0.9665, 0.2335, 0.8759], ["Ga", 0.3294, 0.004, 0.9472], ["N", 0.8085, 0.1413, 0.9026], ["O", 0.9896, 0.4083, 0.8635], ["Er", 0.7651, 0.1098, 0.7492], ["Er", 0.2087, 0.0223, 0.8214], ["O", 0.4956, 0.4656, 0.6924], ["Er", 0.1122, 0.4475, 0.7502], ["O", 0.7137, 0.3651, 0.6927], ["O", 0.4602, 0.6019, 0.7622], ["Ga", 0.16, 0.1663, 0.6505], ["O", 0.0277, 0.3771, 0.6882], ["Er", 0.8422, 0.3265, 0.6627], ["N", 0.8269, 0.6684, 0.6366], ["Ga", 0.519, 0.2381, 0.8577], ["O", 0.8145, 0.163, 0.9638], ["Er", 0.9569, 0.7967, 0.9326], ["O", 0.9919, 0.9796, 0.9637], ["N", 0.5908, 0.1991, 0.7493], ["Ga", 0.4691, 0.0565, 0.7211], ["Er", 0.3204, 0.8533, 0.7714], ["N", 0.3251, 0.1672, 0.9601], ["Ga", 0.7372, 0.3834, 0.7327], ["O", 0.2795, 0.524, 0.7112], ["Ga", 0.5135, 0.2074, 0.7863], ["Ga", 0.3096, 0.3667, 0.7041], ["O", 0.5538, 0.7674, 0.8934], ["Ga", 0.8187, 0.7327, 0.754], ["O", 0.1634, 0.8365, 0.9634], ["O", 0.3317, 0.6544, 0.6316], ["O", 0.4258, 0.4543, 0.9149], ["O", 0.4582, 0.0918, 0.682], ["Er", 0.1487, 0.5805, 0.8356], ["O", 0.9968, 0.5087, 0.9637], ["O", 0.735, 0.8426, 0.7634], ["O", 0.5277, 0.6533, 0.8231], ["Ga", 0.9641, 0.0907, 0.8121], ["Er", 0.3364, 0.4157, 0.8132], ["O", 0.1818, 0.4821, 0.7976], ["Er", 0.1648, 0.0958, 0.7477], ["O", 0.3324, 0.1791, 0.6337], ["O", 0.5172, 0.5089, 0.9649], ["O", 0.1468, 0.7707, 0.8079], ["O", 0.8127, 0.1481, 0.6339], ["Er", 0.6496, 0.9562, 0.663], ["N", 0.1519, 0.2427, 0.9038], ["Ga", 0.1078, 0.7744, 0.7219], ["O", 0.5213, 0.503, 0.6334], ["Er", 0.6433, 0.1656, 0.9299], ["O", 0.5186, 0.9184, 0.7367], ["O", 0.9988, 0.8488, 0.7394], ["N", 0.1318, 0.9285, 0.8692], ["O", 0.9618, 0.8921, 0.8141], ["Ga", 0.4762, 0.7358, 0.8552], ["Er", 0.5005, 0.6726, 0.9367], ["Ga", 0.7191, 0.9506, 0.8895], ["O", 0.1612, 0.6712, 0.7464], ["O", 0.8952, 0.6331, 0.8456], ["Er", 0.9573, 0.1273, 0.9373], ["O", 0.0601, 0.678, 0.6875], ["Er", 0.2008, 0.5803, 0.6687], ["O", 0.4938, 0.0086, 0.9638], ["Ga", 0.6362, 0.0381, 0.8209], ["O", 0.1702, 0.3318, 0.6337], ["N", 0.7099, 0.5405, 0.745], ["Ga", 0.1583, 0.1137, 0.8759], ["Ga", 0.5746, 0.7535, 0.7881], ["O", 0.6601, 0.9273, 0.8496], ["O", 0.826, 0.6624, 0.9668], ["O", 0.402, 0.8063, 0.6815], ["Ga", 0.3518, 0.9247, 0.6583], ["O", 0.7911, 0.105, 0.6977], ["N", 0.3202, 0.6646, 0.9598], ["Ga", 0.6665, 0.6738, 0.6526], ["O", 0.3861, 0.9933, 0.9099], ["O", 0.6585, 0.7734, 0.6849], ["Er", 0.8654, 0.5017, 0.8842], ["O", 0.0078, 0.0112, 0.6331], ["Ga", 0.6779, 0.4993, 0.9459], ["Er", 0.4913, 0.7178, 0.7162], ["O", 0.3065, 0.5139, 0.8555], ["N", 0.0842, 0.6868, 0.9087], ["O", 0.2699, 0.9567, 0.7292], ["N", 0.666, 0.334, 0.9604], ["O", 0.8702, 0.9102, 0.9038], ["N", 0.9967, 0.1039, 0.8523], ["Ga", 0.3238, 0.3898, 0.881], ["O", 0.5066, 0.8796, 0.7969], ["O", 0.1476, 0.1666, 0.7954], ["O", 0.493, 0.37, 0.7925]]}, "definitions": "The barrier for holes is the channel's valence edge less the insulator's, and that for electrons is the insulator's conduction edge less the channel's. By our own rule, the glass's valence edge passes over one filled level for every 20 anions, which in oxides usually puts it 0.2 to 0.7 eV under the highest, and with nitrogen can put it further. Its conduction edge passes over up to as many empty levels that are spread over fewer than ten atoms.", "run_times": ["r²SCAN and HSE06 on the channel's crystal in our DFT code (8 atoms): 8 s on 16 vCPUs (Intel Xeon).", "melt, quench and vibrations of the glass with PET-MAD, 6 runs (118 atoms): 2,318 to 2,436 s each on 4 vCPUs (AMD EPYC).", "r²SCAN relaxation of the glass in our DFT code, 6 runs (118 atoms): 229 to 570 s each on 16 vCPUs (AMD EPYC, Intel Xeon).", "levels of the glass in our DFT code, once with HSE06 and twice with dielectric-dependent PBE0, 6 runs (118 atoms): 442 to 750 s each on 16 vCPUs (AMD EPYC, Intel Xeon).", "melt and quench of the insulator on the channel with PET-MAD, 10 runs (285 atoms): 1,213 to 3,569 s each on 16 vCPUs (AMD EPYC).", "r²SCAN relaxation of the stack in our DFT code, 10 runs (381 atoms): 244 to 696 s each on 16 vCPUs (AMD EPYC, Intel Xeon)."]}